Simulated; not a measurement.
{"formula": "Sr6FeRu2O12", "space_group": "C2/m", "property": "electric field gradients and quadrupole couplings", "method": {"name": "r²SCAN+U (U = 2.5 eV on Fe)", "program": "dft", "known_error": "In our tests on 74 crystals, none a known magnet or with a U, 83 quadrupole couplings lay typically 10% from the measured ones, but small ones can be far off, and in four salts with nearly degenerate d orbitals Fe's Mössbauer splittings were mostly 1.6 to 3 times too large."}, "notes": ["The gradients are for atoms at rest. Vzz is the tensor's principal value of largest size. A coupling is the size of eQVzz/h, for the isotope's tabulated quadrupole moment Q (Stone, IAEA, INDC(NDS)-0833, 2021). A site's number counts its element's sites in the structure's order.", "The gradients are those of the magnetic state, whose order, uneven filling of the orbitals or slight distortion can give a site a gradient or an asymmetry that the structure's symmetry forbids. Where it makes a site's atoms differ, the largest is given. An NQR line leaves out the hyperfine field of that order, which would split it.", "The remaining notes are on the crystal's structure and ground state.", "r²SCAN+U can choose the wrong magnetic order, or give one to a crystal that really has none."], "caution": "Some of these results are doubtful; see the notes after them.", "structure": {"cell": {"a": 16.671, "b": 5.555, "c": 6.84, "beta": 113.97}, "sites": [["Sr", "4i", 0.1157, 0, 0.7113], ["Sr", "4i", 0.2109, 0, 0.2867], ["Sr", "4i", 0.4521, 0, 0.7142], ["Fe", "2a", 0, 0, 0], ["Ru", "4i", 0.3337, 0, 0.0005], ["O", "4e", 0.25, 0.25, 0], ["O", "4i", 0.0546, 0, 0.3237], ["O", "4i", 0.2801, 0, 0.6816], ["O", "4i", 0.3857, 0, 0.3179], ["O", "8j", 0.0841, 0.254, -0.0003]], "relaxed_in": "r²SCAN+U (U = 2.5 eV on Fe)", "starting_structure": "a guess, made by putting other elements into another crystal's structure, and relaxing or resizing it with learned potentials"}, "values": {"sites": {"Sr1": {"Vzz_1e21_V_per_m2": -5.78, "asymmetry": 0.15, "isotope": "87Sr", "quadrupole_coupling_size_MHz": 42.6, "highest_NQR_line_MHz": 7.1}, "Sr2": {"Vzz_1e21_V_per_m2": -3.4, "asymmetry": 0.44, "isotope": "87Sr", "quadrupole_coupling_size_MHz": 25.0, "highest_NQR_line_MHz": 4.11}, "Sr3": {"Vzz_1e21_V_per_m2": -3.4, "asymmetry": 0.73, "isotope": "87Sr", "quadrupole_coupling_size_MHz": 25.1, "highest_NQR_line_MHz": 3.99}, "Fe": {"Vzz_1e21_V_per_m2": -4.0, "asymmetry": 0.07}, "Ru": {"Vzz_1e21_V_per_m2": 3.29, "asymmetry": 0.21, "isotope": "101Ru", "quadrupole_coupling_size_MHz": 36.6, "highest_NQR_line_MHz": 10.9}, "O1": {"Vzz_1e21_V_per_m2": 8.97, "asymmetry": 0.04, "Vzz_axis": "towards a neighbouring Ru", "isotope": "17O", "quadrupole_coupling_size_MHz": 5.55, "highest_NQR_line_MHz": 1.67}, "O2": {"Vzz_1e21_V_per_m2": 1.11, "asymmetry": 0.24, "Vzz_axis": "towards a neighbouring Fe", "isotope": "17O", "quadrupole_coupling_size_MHz": 0.688, "highest_NQR_line_MHz": 0.204}, "O3": {"Vzz_1e21_V_per_m2": 5.09, "asymmetry": 0.04, "Vzz_axis": "towards a neighbouring Ru", "isotope": "17O", "quadrupole_coupling_size_MHz": 3.15, "highest_NQR_line_MHz": 0.944}, "O4": {"Vzz_1e21_V_per_m2": 5.2, "asymmetry": 0.05, "Vzz_axis": "towards a neighbouring Ru", "isotope": "17O", "quadrupole_coupling_size_MHz": 3.22, "highest_NQR_line_MHz": 0.966}, "O5": {"Vzz_1e21_V_per_m2": 8.67, "asymmetry": 0.01, "Vzz_axis": "along its bonds to Fe and Ru", "isotope": "17O", "quadrupole_coupling_size_MHz": 5.37, "highest_NQR_line_MHz": 1.61}}}, "ground_state": {"method": "r²SCAN+U", "program": "dft", "energy_above_hull_meV_per_atom": 0, "magnetic_order": "ferromagnetic", "kind_of_order_is_decided_in_this_method": false}, "notes_on_the_results": {"notes": ["By Löwdin's projections, O1's p orbital along the axis of Vzz holds 1.51 electrons, and the two across it 1.72 each on average; O4's p orbital along the axis of Vzz holds 1.56 electrons, and the two across it 1.70 each on average; O5's p orbital along the axis of Vzz holds 1.54 electrons, and the two across it 1.73 each on average. These counts move charge from anions to cations, so they compare only between sites with like neighbours, and to about 0.03 electron. In our tests such counts followed large changes of a gradient, but not always those of about 10%.", "At Sr1, Sr2, Sr3, Fe and Ru, a coarser mesh of k-points may change the gradient by up to a quarter, or by 0.04 × 10²¹ V/m² where it is small.", "The remaining notes are on the crystal's structure and ground state.", "The magnetic order is undecided, since the lowest states are too close to rank with confidence.", "The electrons with a U may settle in several states, and this is the lowest that a search found in this cell.", "The crystal comes out as a metal with its U, which suits insulators: a U favours moments, and an order of charges or orbitals that would open a gap can be missed.", "The ground state leaves out spin–orbit coupling, which is strong on Ru, and can change or remove the moments, and with them the order and any gap."]}, "run_times": {"this_property": ["r²SCAN+U single point with electric field gradients, 2 runs (21 atoms, spin-polarised): 72 s (320 k-points) and 2.4 min (768 k-points) on 16 vCPUs (AMD EPYC).", "r²SCAN+U single point (21 atoms, 320 k-points, spin-polarised): 82 s on 16 vCPUs (AMD EPYC).", "Together these used 79 vCPU-minutes."]}}